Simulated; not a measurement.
{"formula": "C20H28S4", "space_group": "P-1", "property": "band gap", "method": {"name": "HSE06, without phonons or spin–orbit coupling, but for the values that name the coupling", "program": "dft", "known_error": ""}, "structure": {"cell": {"a": 5.84, "b": 6.498, "c": 13.166, "alpha": 87.13, "beta": 82.58, "gamma": 74.81}, "sites": [["C", "2i", -0.0008, 0.4618, 0.1708], ["C", "2i", 0.0909, 0.9782, 0.5292], ["C", "2i", 0.1113, 0.0882, 0.1103], ["C", "2i", 0.2017, 0.2562, 0.1591], ["C", "2i", 0.2668, 0.1748, 0.2663], ["C", "2i", 0.3397, 0.3379, 0.33], ["C", "2i", 0.3849, -0.0028, 0.655], ["C", "2i", 0.4145, 0.3009, 0.0896], ["C", "2i", 0.4522, 0.796, 0.6223], ["C", "2i", 0.4663, 0.9616, 0.2682], ["H", "2i", -0.0435, 0.0562, 0.1583], ["H", "2i", 0.0572, 0.5916, 0.2004], ["H", "2i", 0.0632, 0.4858, 0.9034], ["H", "2i", 0.0571, 0.144, 0.0351], ["H", "2i", 0.1524, 0.5639, 0.7766], ["H", "2i", 0.1046, 0.1443, 0.308], ["H", "2i", 0.1927, 0.4135, 0.3873], ["H", "2i", 0.2488, 0.9376, 0.0997], ["H", "2i", 0.3608, 0.3612, 0.0149], ["H", "2i", 0.3891, 0.4671, 0.2828], ["H", "2i", 0.4272, 0.0773, 0.8066], ["H", "2i", 0.3896, 0.827, 0.291], ["H", "2i", 0.4841, 0.421, 0.1216], ["H", "2i", 0.4387, 0.8426, 0.9237], ["S", "2i", 0.1407, 0.1709, 0.6072], ["S", "2i", 0.289, 0.7225, 0.5353]], "relaxed_in": "r²SCAN+rVV10", "starting_structure": "a measured one from the Crystallography Open Database"}, "values": {"band_gap_eV": 2.23, "gap_type": "direct", "valence_top_at": "Γ", "conduction_bottom_at": "Γ", "least_direct_gap_eV": 2.23, "band_gap_with_spin_orbit_eV": 2.23}, "ground_state": {"method": "r²SCAN+rVV10", "program": "dft", "energy_above_hull_meV_per_atom": 110, "band_gap_eV": 1.43, "magnetic_order": "none"}, "notes_on_the_results": {"notes": ["Spin–orbit coupling doesn't change the gap in r²SCAN on this structure, and so is taken not to change HSE06's.", "The remaining notes are on the crystal's structure and ground state.", "Its volume ends 6% smaller than in the measured structure from which it began. The calculation leaves out thermal and zero-point expansion."]}, "run_times": {"this_property": ["HSE06 single point with band energies (52 atoms, 30 k-points, bands at 6 k-points): 23 s on 32 vCPUs (AMD EPYC).", "r²SCAN single point, 2 runs (52 atoms): 7 s (24 k-points) and 15 s (100 k-points) on 16 vCPUs (AMD EPYC).", "r²SCAN single point with band energies, 2 runs (52 atoms, 24 k-points): 8 s (bands at 15 k-points) and 17 s (bands at 86 k-points) on 16 vCPUs (AMD EPYC).", "r²SCAN+SOC single point with band energies (52 atoms, 24 k-points, with a search for the band edges over many further k-points): 17 s on 16 vCPUs (AMD EPYC).", "Together these used 29 vCPU-minutes.", "Of these, the runs added for a study of the band edges with spin–orbit coupling (methods run: r²SCAN, r²SCAN+SOC) used 17 vCPU-minutes.", "A calculation may also rest on runs that weren't added for it."]}}